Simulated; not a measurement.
{"formula": "Sc4IrSb", "space_group": "P2_1/m", "property": "magnetic ground state among collinear orders", "method": {"name": "r²SCAN", "program": "dft", "known_error": "On metals with no moment on V to Ni or in an f shell in our tests, it told rightly whether a magnet has a net moment or is an antiferromagnet in 4 of 7, gave moments to 7 of 18 that have no magnetic order, and made weak magnets' moments several times too large. Its competing phases and elements may have used any of our builds. Put on one zero, their energies agreed within 0.13 meV per atom in nine of ten, but about one magnetic run in fifty ended in another state."}, "notes": ["The moments are spins alone, and a site's is that within a sphere whose radius is about 0.4 of its atom's shortest bond.", "A label such as Sc2 counts that element's sites, in the structure's order.", "The values with spin–orbit coupling rest on a further run, with no atom moved and the spins started along c. All the others leave it out.", "The polarisation is averaged over about 0.1 eV."], "caution": "Some of these results are doubtful; see the notes after them.", "structure": {"cell": {"a": 5.319, "b": 6.056, "c": 8.066, "beta": 99.36}, "sites": [["Sc", "2e", 0.1438, 0.25, 0.0524], ["Sc", "2e", 0.7898, 0.25, 0.657], ["Sc", "4f", 0.3204, 0.5091, 0.7469], ["Ir", "2e", 0.6389, 0.25, 0.9626], ["Sb", "2e", 0.2271, 0.25, 0.4233]], "relaxed_in": "r²SCAN", "starting_structure": "a calculated one from the Alexandria database"}, "values": {"magnetic_order": "ferromagnetic", "kind_of_order_is_decided_in_this_method": false, "net_moment_μB_per_formula_unit": 1.11, "magnetisation_T": 0.1, "site_moments_μB": {"Sc2": 0.28, "Sc3": 0.14}, "spin_polarisation_at_fermi_level_percent": 21, "with_spin_orbit": {"sizes_of_spin_moments_μB": {"Sc": {"from": 0.02, "to": 0.29}}, "net_spin_moment_μB_per_formula_unit": 1.16}, "without_it_on_the_same_k_points": {"sizes_of_spin_moments_μB": {"Sc": {"from": 0.02, "to": 0.29}}, "net_spin_moment_μB_per_formula_unit": 1.14}, "list_of_orders": [{"order": "parallel spins", "energy_meV_per_magnetic_atom": 0}, {"order": "spins opposed in none of the Sc2–Sc3 pairs at 3.13 Å and all of the Sc3–Sc3 pairs at 4.22 Å", "energy_meV_per_magnetic_atom": 1.9}, {"order": "spins opposed in half of the Sc2–Sc3 pairs at 3.13 Å and half of the Sc3–Sc3 pairs at 4.22 Å", "energy_meV_per_magnetic_atom": 4.7}]}, "ground_state": {"method": "r²SCAN", "program": "dft", "energy_above_hull_meV_per_atom": 98}, "notes_on_the_results": {"notes": ["By their coarse meshes of k-points, the list's energies can be several meV off.", "The magnetic order is undecided, since the lowest states are too close to rank with confidence. One of them has opposed spins and no net moment, and the values are for another. DFT often gives a metal weak moments that the real one lacks, so this one's may not be real.", "This is the lowest state found from 12 collinear starts. The list's distances and energies, per magnetic atom, are from rougher runs with fewer k-points, on the structure relaxed from parallel spins. With the two compared states relaxed and with the full k-points, the best other state lies 1.2 meV per magnetic atom higher. The list leaves out further states, from +7.8 up. The atoms that count as magnetic here are 3/4 of the Sc."]}}